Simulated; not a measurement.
{"film": "Cu", "face": "Cu(111)", "precursor": "[Cu(Me-amd)]2", "co_reactants": ["HCHO"], "abbreviations": {"HMe-amd": "N,N'-dimethylacetamidine, C4H10N2", "Me-amd": "N,N'-dimethylacetamidinate, C4H9N2"}, "about": "A calculated cycle of thermal atomic layer deposition (ALD), in growth on one face of the film itself, so it says nothing of nucleation on another material. Its values are calculated, and use a measurement only where they say so. The precursor and the process may never have been tried, and volatility wasn't calculated. * marks an adsorbed species, (g) a gas and (s) a solid. Formulas show which atoms are joined, and no multiple bonds.", "caveat": "In rev-vdW-DF2's tests of this slab with Cl, CO and an adatom, a finer k-mesh than the energies' moved an energy of adsorption by up to 0.02 eV (1.4%), a wider cell (where the site was the same) by 0.03 eV (2.2%), and more held layers by 0.04 eV (3.0%), where the percentages are of those energies' mean size.", "series": ["Thermal ALD on Cu(111) with HCHO, in which the metal's precursor changes", "Thermal ALD on Cu(111) from [Cu(Me-amd)]2, in which the co-reactant changes", "Thermal ALD from [Cu(Me-amd)]2 and HCHO, in which the film or its face changes"], "conditions": "[Cu(Me-amd)]2 at 10 Pa for 2 s, then HCHO at 100 Pa for 10 s, each followed by 5 s in vacuum. Single Cu(Me-amd) units are in equilibrium with larger molecules, which are taken to land as such units with no barrier.", "method": {"slab": "The slab was cut from the crystal at rev-vdW-DF2's lattice (a = 3.608 Å), and is 6.2 Å thick, with its lowest 50% of atoms held.", "dft": "Plane-wave PAW DFT in our DFT code. Each adsorbed fragment and each step was calculated alone on a slab about 11 to 14 Å wide. Learned potentials proposed poses and paths, and rev-vdW-DF2 gave the structures and the adsorbates' harmonic vibrations. r²SCAN+rVV10, optB88-vdW and RPBE are single points on those. optB88-vdW is close kin to rev-vdW-DF2, so their agreement shows little. RPBE has no dispersion, and can leave a molecule unbound on those structures, which acts as a false barrier to its landing, so its kinetics means little for bulky precursors.", "network": "The steps were listed by rule: the loss of each ligand, the scissions of small fragments, chosen transfers of H and of ligands, and the ways to volatile products. A step outside that list may be faster. A metal complex or silane that any of our cycles doses is taken only in the pose in which it lands, even where a step makes it on the face. Some have a form that is lower by 0.2 to about 2 eV, so such a step can be far too slow. A larger ligand breaks down only by the one or two routes that a rough search with the learned potential PET-MAD found easiest, and takes H in one order. That choice matters: for one Ru precursor, adding other cycles' carbon fragments cut the growth 7 to 600 times, and the precursor's own deposition thousands of times.", "rates": "Harmonic transition-state theory, on the adsorbates' own modes less a saddle's lowest, with those under 50 cm⁻¹ raised to that, and ideal gases with their full entropy. There's no tunnelling, and equivalent paths count once. Diffusion and a molecule's landing in its adsorbed state are assumed to have no barrier. An atom joins or leaves a solid, with no barrier, as a bare adatom. On a flat face a lone one usually lies well above the solid, so the last ligand may leave more easily at a real step or island. A metal atom can also do so with one of the face's O, as at a kink, and in a further run with one halogen. Either can give etching, which may or may not be real. Where DFT's layers of a compound film's own elements, or of Al or Zn, gather into islands, atoms also pass straight between those and the solids, which can speed etching as well as growth, though a step's values are a lone adatom's. Other atoms first have to leave theirs.", "simulation": "Our own mean-field rate equations, with 15 sites a nm² and nothing fitted to measurements, ran from the clean face for up to 100 cycles. Residues can go on building up for thousands, so even a growth that isn't marked as still changing may later fall, or stop. By-products never return, one with a metal, Si or B but no C or H leaves no faster than its vapour pressure in that functional allows (where it isn't also a reactant, and the calculated solids and 100 Pa of O2 can make it up; RPBE's is often many powers of ten above the others', and can give false etching), and the face keeps its structure. In a cycle, residues stay on top and block the face, and a solid that their chemical potentials favour is only noted. The precursor was also run by itself, on the steps that all its cycles on this face share, and once more with its metal's carbides, nitrides, oxides and phosphides free to grow and one atomic layer of the film within reach. Any carbon of its own can also become graphite, with no barrier, in a third such run, and in no other. In those three its own O, and its N except on a nitride, are crowded as its other fragments are. No other solid has a surface of its own, so the model can miss the growth of an oxide that ends a real window. The cycles ended sooner only where they repeated exactly, or were very slow to integrate. Any others are marked as still changing if their deposit varied by over 5% plus 0.005 atoms a nm² in the last 30, unless they swing. A swing's mean can depend on the time steps. Bare foreign adatoms that are under 1e-20 a site name no solid, unless the face also holds islands of them, or bare carbon chains.", "crowding": "A fragment's binding weakens as in DFT's layers of it, or of one with the same two or more atoms other than H, and steeply beyond the densest, which a small cell can make too sharp for a large ligand. Any other, and NH3, is raised by the layer's spreading pressure times its van der Waals footprint, and if it's volatile by at most its binding. Any attraction in DFT's layers is left out, unless single atoms gather into islands. A gas with a calculated vapour pressure counts as volatile above 1e-4 Pa, a sharp switch that can itself start or stop the growth. Only this cycle's own layers lend their curves, so another cycle on this face may crowd the same fragment differently. A molecule that may lie on top of the layer takes almost no room, so one that evaporates slowly can pile up past a layer. A metal complex's saddle is raised as its reactants are, and any other by the mean of its two sides. There are no hydrogen bonds between unlike species, so NH3 and H2O are hindered too much. In 5678 of our rev-vdW-DF2 calculations of a fragment or a saddle in a layer of another, made after this rule was chosen, the mean rise was 0.52 eV, and 0.80 eV by this rule, whose mean error was 0.50 eV (77% of the rises' mean size). 40% of those layers were of O, CO, Cl or F, and 75% on pure metals. A full layer can jam, since a step's products need their whole size in it, which can give a false lack of growth. Growth can be very sensitive to those sizes: making one residue 7% smaller cut one cycle's a hundredfold, and giving fragments that differ only in H their own sizes, in place of one, moved some onsets by over 200 K, in several functionals alike. The model also assumes that H crowds only H, that bare metal atoms crowd only each other, that a co-reactant's own O, N, halogen, Si, B, Al or Zn species crowd only each other (but for O beside a halide or oxide precursor), and that all the rest crowd each other. In DFT's layers those groups do crowd each other. The assumption stands in for a real layer's defects and for reactions on top of it, so the groups' amounts can add up to more than a real face holds. One further run has a single group. Where a layer was calculated in two cells, and its lone fragment binds more strongly in the wider one than in the narrower, that gain is left out, as is any smaller repulsion."}, "checks_against_measurements": ["This model missed our pass mark against published processes (70% of each outcome right, and temperatures within 50 K, better than guessing their median and 75% in order). So did an earlier version, whose cases guided its changes. It ran at its own doses, on flat faces, and is fitted to no case, but wasn't built blind to any. Growth counted, self-limited or not, at any temperature that the paper tried, unless one foreign solid stayed favoured. The figures are rev-vdW-DF2's. Its new cases are too few for a pass. Of 6 processes that grew the metal, it grew it in 3, but all of those are just old cases with one more dose. In 6 that grew an oxide or a nitride, it grew no metal, but nothing else either. For 7 precursors, its temperatures of decomposition were a mean 219 K from the published ones (42% of the absolute temperature; +162 K with its sign), or 120 K (23%; +40 K) if their carbon can become graphite, against 85 K for guessing their median. Many of the published ones are only upper bounds, and one is disputed. On the old cases, which are no test of the changes, it grew the metal in 19 of the 24 that did (RPBE in 4, and rev-vdW-DF2 in 2 if every adsorbate crowds every other), and wrongly in 3 of the 11 that didn't. It was off by 78 K (16%; +58 K) in 18 lowest reported temperatures of growth, against 47 K for guessing, and by 267 K (50%; +255 K) in 8 of decomposition, or 126 K (24%; +37 K) with graphite, against 86 K. Temperatures outside 50 to 650 °C count as those ends, and without graphite 9 of the 15 precursors didn't decompose below 650 °C. Most of the processes that grew the metal burn the ligands of Ru, Rh or Ir, and none confirms the model's growth from a chloride, or of a silicide or an aluminide.", "The model also missed our pass mark on published processes for Co, Cu, Ni, Pt, W and four nitrides, with no silicide or aluminide among them. They were listed beforehand, but the model was then changed after runs on closely related cycles, and a few weren't calculated. In rev-vdW-DF2 it grew the metal in 13 of 15 that did (7 if every adsorbate crowds every other, and 4 in RPBE), though two of those were only a Cu precursor's own decomposition. The count stayed at 13 until more of nitrogen's steps were added, which made it 14, but that came after these results had been seen, so the gain is no test. It grew the metal in just 2 of 12 more that had been set aside as poorer tests. It grew a conducting nitride in 2 of 10 that did, and only from 450 °C. Of 28 that gave an oxide, another nitride or nothing, it wrongly grew the conductor in 11 (4 with that crowding), and nothing in 14. With O₂ or O₃ as the only co-reactant, all 12 processes of Co, Cu, Ni and W really gave oxides, but it gave the metal in 7. It was off by a mean 122 K (23% of the absolute temperature; +89 K with its sign) in 11 lowest reported temperatures of growth, most of all on the nitrides, against 79 K for guessing their median. In 11 temperatures of decomposition, many only bounds and none on Cu or Ni, it was off by 264 K (51%; +264 K), or 135 K (26%; +84 K) with graphite, against 66 K. Those figures count as 650 °C the 2 that didn't grow below that, and the 7 that didn't decompose (1 with graphite).", "Against the tabulated enthalpies of 26 whole reactions of 12 precursors (halides, carbonyls and RuO₄), for each molecule of precursor, the mean absolute error was 1.57 eV (47% of the mean size) in rev-vdW-DF2, 1.59 (47%) in r²SCAN+rVV10, 1.94 (57%) in optB88-vdW and 1.76 (52%) in RPBE. Every one was too far uphill in every method, so the methods' spread doesn't show this error. VASP repeated three of them in all but RPBE, and was a further 0.05 to 0.36 eV uphill (2% to 13% of the error). In rev-vdW-DF2, 93 differences between them of over 0.3 eV (5.1 on average) were 15% off, and 95% had the right sign. So rev-vdW-DF2 missed our pass mark (0.5 eV and 15%). For 3 that burn two precursors' ligands, the mean absolute error was 5.53 eV (8.9% of the mean size) in rev-vdW-DF2, 4.46 (7.1%) in r²SCAN+rVV10, 5.67 (9.1%) in optB88-vdW and 4.88 (7.8%) in RPBE. So rev-vdW-DF2 missed our pass mark (the same).", "Against 15 barriers of small molecules on Ru, Rh, Ir and NiAl, derived from measurements (three are those of functionals that match molecular beams, one of them RPBE), the mean absolute error was 0.41 eV (46% of the mean size) in rev-vdW-DF2, 0.50 (55%) in r²SCAN+rVV10, 0.35 (39%) in optB88-vdW and 0.16 (18%) in RPBE. On average rev-vdW-DF2 put the 7 from the gas 0.56 eV (77%) too low, the 5 splittings on the surface 0.29 eV (31%) too low and the 3 recombinations 0.28 eV (22%) too high. In rev-vdW-DF2, 29 differences between them of over 0.2 eV (0.87 on average) were 58% off, and 86% had the right sign. So rev-vdW-DF2 missed our pass mark (0.2 eV and 25%, with differences under 50% off and 85% right in sign). RPBE met it. Trends between faces are barely tested. No measured case had a halogen, a precursor or a large ligand, or was on Mo or a silicide.", "Against 9 binding energies of H, O and small molecules on Ru, Rh and Ir, derived from measurements, the mean absolute error was 0.33 eV (29% of the mean size) in rev-vdW-DF2, 0.49 (43%) in r²SCAN+rVV10, 0.33 (29%) in optB88-vdW and 0.29 (25%) in RPBE. In rev-vdW-DF2, all of them were too strong. RPBE's error is mostly that of NH₃ and two alkanes, which it binds too weakly or not at all. In rev-vdW-DF2, 7 differences between them of over 0.2 eV (0.61 on average) were 25% off, and 100% had the right sign. So rev-vdW-DF2 missed our pass mark (0.2 eV and 25%, with differences under 50% off and 85% right in sign). Trends between faces are barely tested. No measured case had a halogen, a precursor or a large ligand, or was on Mo or a compound."], "this_network": {"fragments": 71, "steps": {"with a saddle": 116, "with an estimated top": 1}, "layers": 17}, "how_steps_are_given": "Each functional's list is the reaction energy and the barrier (electronic, in eV), and log10 of the rate constant per second at 200, 300 and 400 °C. All are for the bare face, and count from reactants that lie apart, so crowding changes them. A rate is the constant times each reactant's coverage, and a landing's is for one site at its dose's pressure. The bonds and the prefactor are rev-vdW-DF2's, and the prefactor goes with the electronic barrier at 300 °C. The lists of fastest steps rank only scissions, chosen transfers and desorption, and not additions or most other reverse steps, which may be faster.", "cycle": {"simulation": "rev-vdW-DF2's at 125 °C", "outcome": "unlimited growth", "its last cycle's balance for each Cu atom, to two figures, without traces but with side reactions, which an endless supply of gas can make huge": "0.5 [Cu(Me-amd)]2(g) → Cu(s) + 0.52 HMe-amd(g) + 0.48 CH3NC(CH3)NCH2(g)", "route": "One closed route along that cycle's net flows, for one unit of Cu. Others run beside it, so its net reaction needn't be the balance. On balance this route takes up no HCHO.", "net": {"reaction": "1/2 [Cu(Me-amd)]2(g) → Cu(s) + 1/2 HMe-amd(g) + 1/2 CH3NC(CH3)NCH2(g)", "electronic energy, and free energy at 200, 300 and 400 °C with each gas at 1 bar, in eV": {"rev-vdW-DF2": [0.1, -0.41, -0.51, -0.61], "r²SCAN+rVV10": [0.01, -0.5, -0.6, -0.7], "optB88-vdW": [0.14, -0.37, -0.47, -0.57], "RPBE": [0.04, -0.48, -0.57, -0.67]}, "agreement": "The functionals agree on the sign at 300 °C, where they differ by up to 0.13 eV, or 24% of its mean size.", "by_other_methods": {"about": "Enthalpy at 298 K, partly from measurement. The gases and the solid's free atoms are in each method, in Gaussians, with rev-vdW-DF2's vibrations. The atoms condense by their elements' measured enthalpies of sublimation (CRC Handbook, 2000), and a compound forms from its elements in rev-vdW-DF2. It has no spin–orbit coupling, whose lowering of a heavy atom would put deposition further downhill. No rate or simulation uses it. Against the tabulated enthalpies of 12 reductions of gaseous halides and oxides by H₂, the mean absolute error was 0.46 eV (20% of the mean size) in ωB97M-V, 0.55 (23%) in ωB97M(2) and 0.35 (15%) in CCSD(T). So ωB97M-V missed our pass mark (0.5 eV and 15%). On the 26 reactions by which the slabs' methods were checked, the mean absolute error was 0.72 eV (21% of the mean size) in ωB97M-V, 0.85 (25%) in ωB97M(2) and 0.32 (9.4%) in CCSD(T). On the 3 that burn ligands, the mean absolute error was 1.68 eV (2.7% of the mean size) in ωB97M-V, 1.68 (2.7%) in ωB97M(2) and 0.32 (2.1%) in CCSD(T) (on the 1 that gave a value). No scored case had Rh or Ir.", "enthalpy_at_25_°C_eV": {"CCSD(T)": 0.49, "ωB97M-V": 0.08, "ωB97M(2)": 0.44}}}, "doses": [{"dose": "[Cu(Me-amd)]2", "sum": "1/2 [Cu(Me-amd)]2(g) → Cu(s) + 1/2 HMe-amd(g) + 1/2 CH3NC(CH3)NCH2(g)", "steps": [{"step": "[Cu(Me-amd)]2(g) → 2 Cu(Me-amd)*", "times": "1/2", "rev-vdW-DF2": [-1.47, 0.0, 3.7, 3.6, 3.6], "r²SCAN+rVV10": [-2.26, 0.0, 3.7, 3.6, 3.6], "optB88-vdW": [-1.63, 0.0, 3.7, 3.6, 3.6], "RPBE": [0.97, 0.97, -12.7, -10.7, -9.3]}, {"step": "Cu(Me-amd)* → Cu* + Me-amd*", "rev-vdW-DF2": [0.08, 0.15, 11.3, 11.5, 11.7], "r²SCAN+rVV10": [0.14, 0.2, 10.7, 11.0, 11.3], "optB88-vdW": [0.07, 0.13, 11.4, 11.6, 11.8], "RPBE": [-0.04, 0.13, 11.5, 11.7, 11.9], "bonds_at_the_saddle": "Cu–N 2.87 Å", "log10_prefactor": 12.8}, {"step": "Me-amd* → CH3NC(CH3)NCH2* + H*", "times": "1/2", "rev-vdW-DF2": [0.62, 1.21, 1.4, 3.4, 4.8], "r²SCAN+rVV10": [0.46, 1.18, 1.7, 3.6, 5.0], "optB88-vdW": [0.7, 1.29, 0.6, 2.7, 4.2], "RPBE": [0.85, 1.39, -0.5, 1.8, 3.4], "bonds_at_the_saddle": "C–H 1.85 Å", "log10_prefactor": 14.0}, {"step": "Me-amd* + H* → HMe-amd*", "times": "1/2", "rev-vdW-DF2": [-0.02, 0.79, 5.1, 6.5, 7.5], "r²SCAN+rVV10": [0.19, 0.92, 3.7, 5.3, 6.5], "optB88-vdW": [-0.05, 0.83, 4.6, 6.1, 7.2], "RPBE": [-0.26, 0.82, 4.7, 6.2, 7.3], "bonds_at_the_saddle": "N–H 1.51 Å", "log10_prefactor": 13.4}, {"step": "HMe-amd* → HMe-amd(g)", "times": "1/2", "rev-vdW-DF2": [1.0, 1.0, 7.5, 9.1, 10.3], "r²SCAN+rVV10": [1.24, 1.24, 4.8, 7.0, 8.4], "optB88-vdW": [1.09, 1.09, 6.5, 8.3, 9.6], "RPBE": [-0.1, 0.0, 13.0, 13.1, 13.1], "log10_prefactor": 17.9}, {"step": "CH3NC(CH3)NCH2* → CH3NC(CH3)NCH2(g)", "times": "1/2", "rev-vdW-DF2": [1.54, 1.54, 2.7, 5.4, 7.3], "r²SCAN+rVV10": [2.03, 2.03, -2.5, 1.1, 3.6], "optB88-vdW": [1.55, 1.55, 2.6, 5.3, 7.2], "RPBE": [0.09, 0.09, 13.0, 13.1, 13.1], "log10_prefactor": 19.0}, {"step": "Cu* → Cu(s)", "reaction_energy_eV": {"rev-vdW-DF2": -0.81, "r²SCAN+rVV10": -0.97, "optB88-vdW": -0.76, "RPBE": -0.7}}]}]}, "competing_reactions": {"fastest_steps_of_each_reactant_and_ligand": {"Cu(Me-amd)*": [{"step": "Cu(Me-amd)* → Cu* + Me-amd*", "values": "as above"}, {"step": "Cu(Me-amd)* + H* → Cu* + HMe-amd*", "note": "Its top is the highest of several saddles.", "rev-vdW-DF2": [0.05, 0.77, 6.0, 7.3, 8.3], "r²SCAN+rVV10": [0.33, 0.94, 4.1, 5.8, 7.0], "optB88-vdW": [0.02, 0.79, 5.6, 7.1, 8.1], "RPBE": [-0.3, 0.68, 6.8, 8.1, 8.9], "bonds_at_the_saddle": "Cu–N 1.99 Å, N–H 1.57 Å", "log10_prefactor": 14.1}, {"step": "Cu(Me-amd)* → Cu(CH3NC(CH3)NCH2)* + H*", "rev-vdW-DF2": [0.6, 1.01, 4.5, 6.0, 7.2], "r²SCAN+rVV10": [0.45, 1.03, 4.3, 5.9, 7.1], "optB88-vdW": [0.71, 1.06, 3.9, 5.6, 6.8], "RPBE": [0.49, 1.03, 4.2, 5.8, 7.0], "bonds_at_the_saddle": "C–H 1.79 Å", "log10_prefactor": 14.9}, {"step": "Cu(Me-amd)* → Cu(Me-amd)(g)", "rev-vdW-DF2": [3.0, 3.0, -11.6, -6.2, -2.5], "r²SCAN+rVV10": [3.62, 3.62, -18.2, -11.6, -7.1], "optB88-vdW": [3.09, 3.09, -12.6, -7.0, -3.2], "RPBE": [1.47, 1.47, 4.7, 7.2, 9.0], "log10_prefactor": 20.2}], "HCHO*": [{"step": "HCHO* → HCHO(g)", "rev-vdW-DF2": [0.29, 0.29, 13.0, 13.1, 13.1], "r²SCAN+rVV10": [0.6, 0.6, 10.8, 11.7, 12.4], "optB88-vdW": [0.3, 0.3, 13.0, 13.1, 13.1], "RPBE": [-0.42, 0.0, 13.0, 13.1, 13.1], "log10_prefactor": 15.7}, {"step": "HCHO* → HCO* + H*", "rev-vdW-DF2": [0.26, 0.75, 6.8, 7.9, 8.7], "r²SCAN+rVV10": [0.2, 0.76, 6.7, 7.8, 8.7], "optB88-vdW": [0.29, 0.81, 6.1, 7.4, 8.3], "RPBE": [0.2, 0.72, 7.1, 8.2, 9.0], "bonds_at_the_saddle": "C–H 1.57 Å", "log10_prefactor": 14.5}, {"step": "HCHO* → CH2* + O*", "rev-vdW-DF2": [0.45, 1.27, -0.3, 1.9, 3.5], "r²SCAN+rVV10": [0.2, 1.19, 0.5, 2.6, 4.1], "optB88-vdW": [0.48, 1.29, -0.5, 1.8, 3.4], "RPBE": [0.58, 1.37, -1.4, 1.0, 2.7], "bonds_at_the_saddle": "C–O 2.01 Å", "log10_prefactor": 13.1}], "Me-amd*": [{"step": "Me-amd* → CH3NC(CH3)NCH2* + H*", "values": "as above"}]}, "the_precursor_alone": {"about": "One dose and purge of the precursor on the clean face at 400 °C, in rev-vdW-DF2's simulation.", "gases_given_off_less_taken_up_per_nm2": {"CH3NC(CH3)NCH2(g)": 120000, "[Cu(Me-amd)]2(g)": -120000, "HMe-amd(g)": 120000, "H2(g)": 2400, "CH3CHNCH3(g)": 78, "HCN(g)": 76, "CH3NCCH2(g)": 0.046}, "left_on_each_nm2": {"CN*": 2.0}, "one_of_its_routes": "[Cu(Me-amd)]2(g) → 2 Cu(s) + HMe-amd(g) + CH3NC(CH3)NCH2(g)", "steps": [{"step": "[Cu(Me-amd)]2(g) → 2 Cu(Me-amd)*", "values": "as above"}, {"step": "Cu(Me-amd)* → Cu* + Me-amd*", "times": "2", "values": "as above"}, {"step": "Me-amd* → CH3NC(CH3)NCH2* + H*", "values": "as above"}, {"step": "Me-amd* + H* → HMe-amd*", "values": "as above"}, {"step": "HMe-amd* → HMe-amd(g)", "values": "as above"}, {"step": "CH3NC(CH3)NCH2* → CH3NC(CH3)NCH2(g)", "values": "as above"}, {"step": "Cu* → Cu(s)", "times": "2", "values": "as above"}]}, "by_thermodynamics": {"about": "Each reactant's most favourable overall reaction by itself or with the film, whatever its rate, among the calculated solids and this network's gases, by rev-vdW-DF2's free energy at 300 °C.", "[Cu(Me-amd)]2": {"reaction": "[Cu(Me-amd)]2(g) → 2 Cu(s) + 7/2 C(s) + 2 N2(g) + 9/2 CH4(g)", "electronic energy, and free energy at 200, 300 and 400 °C with each gas at 1 bar, in eV": {"rev-vdW-DF2": [-3.66, -7.67, -8.4, -9.12], "r²SCAN+rVV10": [-4.01, -8.01, -8.75, -9.47], "optB88-vdW": [-3.77, -7.77, -8.5, -9.22], "RPBE": [-4.33, -8.33, -9.06, -9.79]}, "agreement": "The functionals agree on the sign at 300 °C, where they differ by up to 0.66 eV, or 8% of its mean size."}, "HCHO": {"reaction": "HCHO(g) → 1/2 CO2(g) + 1/2 CH4(g)", "electronic energy, and free energy at 200, 300 and 400 °C with each gas at 1 bar, in eV": {"rev-vdW-DF2": [-1.35, -1.21, -1.19, -1.17], "r²SCAN+rVV10": [-1.45, -1.31, -1.29, -1.28], "optB88-vdW": [-1.33, -1.19, -1.17, -1.15], "RPBE": [-1.36, -1.22, -1.21, -1.19]}, "agreement": "The functionals agree on the sign at 300 °C, where they differ by up to 0.12 eV, or 10% of its mean size."}}, "decomposition_in_the_gas": {"method": "Single points in Gaussian bases in our DFT code, on PBE0-D3(BJ) structures, for the single steps that a search with the learned potential OrbMol-v2 found likeliest. Saddles have transition-state theory's rates, and bonds that break without one a ceiling, from rejoining at every collision. The rates are for 10 Pa of the vapour in 100 Pa of N2, and are forward ones alone, so less is lost where the products rejoin. Surfaces, chains and routes of several steps aren't counted, and can be far faster. Against 5 measured rates of silanes' and aluminium alkyls' eliminations at high pressure, the rates were off by a mean factor of 18.1 in ωB97M-V, 19.8 in PBE0-D3(BJ) and 86.0 in r²SCAN-D4. As free-energy barriers, in ωB97M-V, 8 differences between them of over 0.2 eV (0.68 on average) were 29% off, and 100% had the right sign. So ωB97M-V missed our pass mark (tenfold, with differences under 50% off and 85% right in sign). No transition metal's rate was checked, nor the slowing at low pressure. These rates aren't in the simulation.", "[Cu(Me-amd)]2": {"fastest_at_400_°C": "Cu(Me-amd) → CuH + CH3NC(CH3)NCH2", "doubts": ["These are the rates of the route through single Cu(Me-amd) alone, and neither the vapour's rate nor a ceiling on it: at 300 °C it's mostly oligomers, which may decompose far faster by themselves."], "log10 of the calculated channels' forward rate per second at 200, 300 and 400 °C": {"ωB97M-V": [-14.0, -7.5, -3.3], "PBE0-D3(BJ)": [-16.1, -9.0, -4.3], "r²SCAN-D4": [-18.1, -10.8, -6.0], "ωB97M(2)": [-18.1, -10.6, -5.7], "CCSD(T)": [-17.8, -10.3, -5.5]}, "notes_on_the_results": {"doubts": ["The splitting of Cu2(Me-amd)2 isn't counted as decomposition. In ωB97M-V, under 0.1% of the formula units in 10 Pa are single Cu(Me-amd) at 100 °C, and under 0.1% at 400 °C. The total lacks their reactions with each other, and the oligomers' own channels."]}}, "HCHO": {"fastest_at_400_°C": "HCHO → CO + H2", "log10 of the calculated channels' forward rate per second at 200, 300 and 400 °C": {"ωB97M-V": [-27.2, -20.6, -16.0], "PBE0-D3(BJ)": [-26.6, -20.1, -15.5], "r²SCAN-D4": [-25.1, -18.9, -14.5], "ωB97M(2)": [-28.1, -21.3, -16.5], "CCSD(T)": [-27.1, -20.5, -15.9]}}}}, "simulated_growth": {"about": "Simulated every 25 °C. Growth is the metal's atoms a nm² in the last cycle, and counts from 0.15. It's unlimited, as in chemical vapour deposition, if it's over 30 or if a dose of the precursor by itself still deposits over a quarter as much after 200 to 1,900 s of it, on the shared steps, which lack any traps or routes that this cycle's add. That deposit may then still be changing, by tenfold or more. What one reactant deposits otherwise is named at about that share, and etching is a net loss of the metal. Such rates assume an endless supply of gas. Self-limited growth needn't be saturated, since the cycle may clear the residues that stop a reactant by itself. A window is where growth is self-limited, the metal's share of the deposit is within 9 at.% of the film's, the precursor doesn't go on depositing with its residues, and no foreign solid is named. One is named only if it's favoured at the end of every dose (in unlimited growth, of the precursor's), among the elements and the incomplete set of compounds, nearly all binary, that were calculated. The face also has to hold over one atom a nm² of each of its foreign elements, even if only in whole ligands, so a solid may be favoured within a window too. Of several, the one that gains most for each of its atoms is named, though another may be more stable. All four functionals put every checked deposition from a halide, a carbonyl or RuO4 too far uphill, by about half of its enthalpy's mean size, so a lack of growth, or etching, may be false even where they agree.", "doubt": "As the precursor lands, a ligand already lets go of much of its hold on the metal, so its binding includes that, and its first barriers aren't those of the whole molecule. Whether a search finds such a form is partly chance, and can make similar precursors' binding differ by over 2 eV. The precursor's carbon has no sink in the model's main runs, so any that stays shuts the face, and limits the growth by assumption. A lack of deposition by the precursor alone, or a window's upper end, is therefore no sign that it's stable. In the other limit, if its carbon can also become graphite with no barrier, which may be too easy, the precursor alone first goes on depositing at 125 °C in rev-vdW-DF2. Only bare C atoms and chains become graphite, so any other fragments can jam the face, and delay that by over 100 K.", "rev-vdW-DF2": {"outcomes": {"50 to 100 °C": "no growth of Cu", "125 to 375 °C": "unlimited growth", "400 to 525 °C": "unlimited growth, with solid C favoured", "550 to 650 °C": "unlimited growth"}, "°C": [100, 150, 200, 250, 300, 350, 400], "Cu in a cycle": [0.073, 8.3, 170, 2800, 25000, 120000, 240000], "Cu from the precursor alone, with no sink for its carbon": [0.11, 6.2, 170, 2400, 23000, 120000, 240000], "Cu from the precursor alone, if its residues can form solids, and its carbon graphite, with no barrier": [0.11, 6.2, 170, 2400, 23000, 120000, 240000], "still_changing_in_the_last_cycle": "75, 125 and 175 °C", "earlier_cycles_that_did_grow_where_the_last_doesn't,_if_ten_or_more": {"100 °C": 38}, "C left in broken ligands by its first dose": [0.28, 2.1, 1.2, 0.32, 0.34, 1.1, 2.0], "at_100_°C_where_the_cycles_give_no_growth": {"left_on_each_nm2": {"CH3NC(CH3)NC*": 2.7, "Me-amd*": 0.092}, "most_limiting_step": "Me-amd* → CH3NC(CH3)NCH2* + H*, in the dose and purge of [Cu(Me-amd)]2. Its barrier on the bare face is 1.21 eV. Made ten times faster both ways, it raises the growth a few cycles later from 0.073 to 0.5, the most of 9 tried that pile up no residue. Over the last 20 of 200 more cycles the mean growth is 1.4 with that haste, and 0.085 without."}}, "r²SCAN+rVV10": {"outcomes": {"50 °C": "no growth of Cu", "75 to 325 °C": "unlimited growth", "350 to 650 °C": "unlimited growth, with solid C favoured"}, "°C": [100, 150, 200, 250, 300, 350, 400], "Cu in a cycle": [1.7, 39, 110, 3700, 40000, 170000, 240000], "Cu from the precursor alone, with no sink for its carbon": [1.7, 37, 81, 1800, 33000, 170000, 240000], "Cu from the precursor alone, if its residues can form solids, and its carbon graphite, with no barrier": [1.7, 37, 81, 1800, 33000, 170000, 240000], "still_changing_in_the_last_cycle": "175 °C", "C left in broken ligands by its first dose": [0.32, 1.7, 4.7, 1.5, 1.5, 2.0, 4.1], "at_50_°C_where_the_cycles_give_no_growth": {"left_on_each_nm2": {"Me-amd*": 3.4, "CH3O*": 0.089, "CH3NC(CH3)NC*": 0.052}, "most_limiting_step": "Me-amd* → CH3NC(CH3)NCH2* + H*, in the dose and purge of [Cu(Me-amd)]2. Its barrier on the bare face is 1.18 eV. Made ten times faster both ways, it raises the growth a few cycles later from 0.047 to 0.086, the most of 6 tried that pile up no residue. Over the last 20 of 200 more cycles the mean growth is 0.091 with that haste, and 0.049 without."}}, "optB88-vdW": {"outcomes": {"50 to 75 °C": "no growth of Cu", "100 to 400 °C": "unlimited growth", "425 to 500 °C": "unlimited growth, with solid C favoured", "525 to 650 °C": "unlimited growth"}, "°C": [100, 150, 200, 250, 300, 350, 400], "Cu in a cycle": [0.34, 2.5, 32, 540, 5800, 36000, 170000], "Cu from the precursor alone, with no sink for its carbon": [0.13, 1.8, 30, 490, 5600, 36000, 160000], "Cu from the precursor alone, if its residues can form solids, and its carbon graphite, with no barrier": [0.13, 1.8, 30, 490, 5600, 36000, 160000], "still_changing_in_the_last_cycle": "200 °C", "C left in broken ligands by its first dose": [0, 0.39, 0.29, 0.1, 0.036, 0.19, 0.43], "at_75_°C_where_the_cycles_give_no_growth": {"left_on_each_nm2": {"Me-amd*": 3.5}, "most_limiting_step": "Me-amd* → CH3NC(CH3)NCH2* + H*, in the dose and purge of HCHO. Its barrier on the bare face is 1.29 eV. Made ten times faster both ways, it raises the growth a few cycles later from 0.036 to 0.32, the most of 6 tried that pile up no residue. Over the last 20 of 200 more cycles the mean growth is 0.32 with that haste, and 0.036 without."}}, "RPBE": {"outcomes": {"50 to 400 °C": "no growth of Cu", "425 to 650 °C": "unlimited growth"}, "°C": [100, 150, 200, 250, 300, 350, 400], "Cu in a cycle": [0, 0, 0, 0, 0, 0.012, 0.12], "Cu from the precursor alone, with no sink for its carbon": [0, 0, 0, 0, 0, 0.012, 0.12], "Cu from the precursor alone, if its residues can form solids, and its carbon graphite, with no barrier": [0, 0, 0, 0, 0, 0.012, 0.12], "C left in broken ligands by its first dose": [0, 0, 0, 0, 0, 0, 0], "at_400_°C_where_the_cycles_give_no_growth": {"left_on_each_nm2": {}, "most_limiting_step": "Cu(Me-amd)(g) → Cu(Me-amd)*, in the dose and purge of [Cu(Me-amd)]2. Its barrier on the bare face is 0.00 eV. Made ten times faster both ways, it raises the growth a few cycles later from 0.12 to 0.35, the most of 7 tried that pile up no residue. Over the last 20 of 200 more cycles the mean growth is 0.35 with that haste, and 0.12 without."}}, "rev-vdW-DF2, if every adsorbate crowds every other": {"50 to 100 °C": "no growth of Cu", "125 to 375 °C": "unlimited growth", "400 to 525 °C": "unlimited growth, with solid C favoured", "550 to 650 °C": "unlimited growth"}}, "one_simulated_cycle": {"about": "Cycle 100 of rev-vdW-DF2's simulation at 125 °C, on each nm². Only the largest amounts are given.", "doses": [{"dose": "[Cu(Me-amd)]2", "gases_given_off_less_taken_up": {"[Cu(Me-amd)]2(g)": -0.34, "CH3NC(CH3)NCH2(g)": 0.3, "HMe-amd(g)": 0.29}, "left_after_its_purge": {"CH3NC(CH3)NC*": 2.3, "CN*": 0.41, "Me-amd*": 0.12}}, {"dose": "HCHO", "gases_given_off_less_taken_up": {"HMe-amd(g)": 0.072, "CH3NC(CH3)NCH2(g)": 0.032, "HCHO(g)": -0.017, "CO(g)": 0.016}, "left_after_its_purge": {"CH3NC(CH3)NC*": 2.3, "CN*": 0.41}}]}, "simulated_window_up_to_400_°C": {"rev-vdW-DF2": "none", "r²SCAN+rVV10": "none", "optB88-vdW": "none", "RPBE": "none", "agreement": "No functional has one.", "rev-vdW-DF2, if every adsorbate crowds every other": "none"}}